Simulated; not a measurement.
{"formula": "Cs3H2Br", "space_group": "P-3m1", "property": "orbital make-up of the electronic states", "method": {"name": "r²SCAN+rVV10, with Löwdin's projections of the states", "program": "our DFT code", "known_error": "In our tests on 61 crystals, our DFT code and VASP agreed within 0.05 eV on a centre and 1 point on a share nine times in ten, but another choice of orbitals often changes a share by 10 to 60% of itself, and typically moves a centre by 0.1 eV, or by 0.3 for an early metal's d and 0.7 for a metal's p."}, "notes": ["Our DFT code projects the states on free atoms' orbitals, made orthogonal by Löwdin's method, and our own script averages over energy, so counts and shares are approximate.", "A shell's centre is the mean energy of the middle 80% of its filled states, over all its element's atoms, and its marks are the means around their 10% and 90% points. Its count includes its share of the bonds, so a formally empty shell has one too.", "Energies are from the valence-band top, and states are counted down to −12 eV, or −17 for Cs 5p and Br 4p. A shell may have gaps between its marks, so its centre is a mean and needn't be a level. Weight in a distant band can pull a mark far out, and the centre too.", "The shares of the highest filled and the lowest empty state are means over any states that are degenerate with them. Those within 0.3 eV can differ, since a flatter band nearby can outweigh that state.", "The empty d shell of Cs isn't projected on, so the other atoms' shares take in part of that weight.", "These states are calculated without spin–orbit coupling, which would split Br 4p and Cs 5p.", "The remaining notes are on the crystal's structure and ground state.", "The gap in r²SCAN+rVV10 is typically 20 to 30% too narrow, by our tests."], "caution": "Some of these results are doubtful; see the notes after them.", "values": {"filled_shells": {"Cs 5p": {"electrons_per_atom": 6.0, "centre_eV": -8.16, "lower_mark_eV": -8.5, "upper_mark_eV": -7.9}, "H 1s": {"electrons_per_atom": 1.6, "centre_eV": -0.34, "lower_mark_eV": -0.7, "upper_mark_eV": -0.1}, "Br 4p": {"electrons_per_atom": 5.8, "centre_eV": -2.14, "lower_mark_eV": -2.3, "upper_mark_eV": -1.9}}, "shares_within_0.3_eV_of_the_valence_band_top_percent": {"H 1s": 82, "Br 4p": 1, "the rest": 16}, "shares_within_0.3_eV_of_the_conduction_band_bottom_percent": {"Br 4p": 1, "the rest": 99}, "shares_of_the_highest_filled_state_percent": {"H 1s": 87, "Br 4p": 2, "the rest": 11}, "shares_of_the_lowest_empty_state_percent": {"the rest": 100}}, "structure": {"cell": {"a": 4.672, "c": 11.492}, "sites": [["Cs", "1a", 0, 0, 0], ["Cs", "2d", "1/3", "2/3", 0.2991], ["H", "2d", "1/3", "2/3", 0.8503], ["Br", "1b", 0, 0, 0.5]], "relaxed_in": "r²SCAN+rVV10", "starting_structure": "a calculated one from the Open Quantum Materials Database"}, "ground_state": {"method": "r²SCAN+rVV10", "program": "our DFT code", "energy_above_hull_meV_per_atom": 32, "magnetic_order": "none"}, "notes_on_the_results": {"notes": ["The highest energy at which Cs 5p holds most of the states is −7.83 eV, and the next band begins 5.40 eV above that.", "The rest of the states lies in shells that aren't named, such as most elements' outer s, or in no orbital, as between the atoms. At the conduction-band bottom it is so large that the named shells are a poor description. Most metals' empty p shells aren't projected on, so their neighbours' counts and shares take in part of that weight."]}, "run_times": {"this_property": ["Our DFT code, r²SCAN+rVV10 single point with density of states (6 atoms, 108 k-points, 980-point k-mesh for the density of states): 6 s on 16 vCPUs (Intel Xeon)."]}}